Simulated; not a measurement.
{"reaction": "[MoO₃(OH)]⁻ + C₆H₆O₃ ⇌ [MoO₃(C₆H₅O₃)(H₂O)]⁻", "what": "Exchange of hydroxide, oxide or water for C₆H₆O₃, to give Mo(VI) with 1 × maltolate, at a net charge of −1", "ligand": {"name": "maltolate", "as_a_neutral_molecule": "C₆H₆O₃", "SMILES_without_its_movable_protons,_and_with_its_donors_numbered": "Cc1occc(=[O:1])c1[O-:2]"}, "about": "An equilibrium in water at 25 °C and infinite dilution, of the sort that decides what wet etches, cleans and polishes dissolve and keep in solution. A complex here has one central atom, and is given in its lowest form found, with whatever number of bound waters that has. Ions and ligands are crossed to fill series, so many of these species would really precipitate, polymerise or react further, or form too slowly to be seen, and none of that is considered.", "series": ["Exchange of hydroxide, oxide or water for C₆H₆O₃, to give M(VI) with 1 × maltolate, at a net charge of −1", "Exchange of hydroxide, oxide or water for L, with a charge of 0, to give Mo(VI) with 1 × L, at a net charge of −1", "Exchange of hydroxide, oxide or water for C₆H₆O₃, to give Mo(VI) with n × maltolate, at a net charge of −1", "Exchange of hydroxide, oxide or water for C₆H₆O₃, to give Mo(VI) with 1 × maltolate, at a net charge of q"], "method": {"solvent": "There are two models of the water, both inside a continuum. The fuller one gives each solute 12 explicit outer waters, beyond any that are bound to its centre. The other has no outer waters. The continuum has no hydrogen bonds, and hydrates small or highly charged ions too weakly, so without outer waters a reaction that neutralises charge is often too favourable by many powers of ten.", "structures": "The learned potential OrbMol-v2, with a cheap continuum and corrections from DFT, searched the number of bound waters, the donors, the protons' places, the shape and the conformation. The lowest forms were then relaxed in B3LYP-D4 by PySCF, in C-PCM water with SMD's radii, with def2-SVP on H to F, def2-TZVP on heavier atoms (less the main groups' f functions), and diffuse functions on N, chalcogens and halogens. They were ranked by their free energy in ωB97M-V, the main method, less 8 kJ/mol for each bound water, which is our estimate of its gain from outer waters. The lowest was given outer waters, as were any close second and any likely form with one or two more bound waters, which may last only among outer ones. The lowest of those was then taken, by that method and the potential's vibrations, or by DFT's own where those were in doubt. It's used in every method. The model with no outer waters uses the form from which that cluster was begun, which needn't be its own lowest. Except under its clusters, a species is described below as it is with no outer waters.", "outer_waters": "The learned potential searched about 250 arrangements of the outer waters on that form, and B3LYP-D4 relaxed the whole of the likeliest cluster in which the solute keeps its protons and ligands. Its vibrations are from one-sided differences of DFT's forces, less the potential's estimate of their anharmonic error. A solute X has the chemical potential of X(H₂O)₁₂, less that of (H₂O)₁₂ at a twelfth of the liquid's concentration. One minimum so stands for the liquid's many arrangements. Bound waters may come off as it relaxes, which leaves more than 12 outer ones, and those further ones are subtracted at water's own chemical potential. The solute's conformation isn't searched again among the waters, so it may keep an inner hydrogen bond that they would really open. A free ligand, or an ion with only water's ligands, usually has the mean of two or three independent searches. Any CCSD(T) value with outer waters is ωB97M-V's, plus what CCSD(T) changes in the reaction without them, in which each proton is for this counted as H₃O⁺ less H₂O. There is none if a species has another form among the waters.", "free_energies": "All methods share the terms for nuclear motion: a rigid rotor with B3LYP-D4's unscaled harmonic vibrations, from differences of its forces, with Grimme's free-rotor entropy for modes under about 100 cm⁻¹. Small imaginary wavenumbers, which waters' nearly free turns often give, count as real. The terms include the spin's multiplicity and the symmetry number, which for a complex and its clusters is that of its donors on the nearest ideal polyhedron, halved if it's chiral and its ligand isn't. A linear complex has the whole molecule's, if that is larger. Other forms, conformers and orbital degeneracy aren't counted. Solutes are at 1 mol/L, and water is the pure liquid.", "stand_ins": "So it searched again, with a closed-shell element standing in for the centre, for the forms and outer waters of [MoO₃(OH)]⁻, and for the forms and outer waters of [MoO₃(C₆H₅O₃)(H₂O)]⁻. DFT relaxed both results with the real element, and the second was taken if it was clearly lower or a new form.", "energies": "Final energies are single points by PySCF, in the def2-TZVPD basis with density fitting, in SMD's continuum of water at 25 °C, with SMD18's radii for Br and I and at least 2 Å for each metal. Elements past Kr have def2's scalar-relativistic core potentials, and there is no other relativity, no spin–orbit coupling and no counterpoise correction. The second continuum is C-PCM, with 1.2 times the van der Waals radii (1.32 Å for H, and at least 2.4 Å for metals) and no surface tensions. The values in a vacuum are on the same structures. There most ions with two or more negative charges don't bind their last electrons, which only the basis holds in. CCSD(T) is a composite estimate of its basis limit in a vacuum, with ωB97M-V's solvation energy added: Hartree–Fock in quadruple zeta, MP2's correlation extrapolated from triple and quadruple zeta (both by PySCF), and Psi4's DLPNO-CCSD(T) less its local MP2 in triple zeta, with its normal cut-offs, but for a tight one on pairs and looser ones on triples. The bases are jun-cc-pV(n+d)Z for H, B to F and Al to Cl, cc-pwCVnZ for the d block, and aug-cc-pwCVnZ less its highest diffuse shell for the heavier p block, with core potentials from Cu on. The d block's outer cores and the heavier p block's d shells are correlated, and other cores are frozen. On 14 small reactions of ours, the local approximation was 0.014 eV (0.6% of their mean size) from canonical CCSD(T) on average, and at most 0.04 eV (3%), and bound every complex a little too weakly. The local approximation can err more for a metal's oxo ions than for other species. On seven such reactions it was within 0.04 eV of canonical CCSD(T) for four, and off by 1.0, 2.2 and 2.3 powers of ten for the rest, the last being for HMnO₄'s pKa with no outer waters, which it puts at −2.0 against the canonical −4.3 (about 50% off).", "water": "With outer waters, a water molecule's chemical potential is the step from (H₂O)₁₂ to (H₂O)₁₃, by the means of about 16 searches of each. Without them, it's that of one molecule in the continuum, at 55.34 mol/L.", "properties": "Charges, spins and Wiberg's bond orders are of ωB97M-V's orbitals in SMD, in intrinsic atomic orbitals that are built on the free atoms' Hartree–Fock orbitals. The frontier levels are that calculation's too, where the lowest empty one is often a diffuse state, and the dipole is about the centre of mass.", "tests": "Of 464 species that were searched again with twice the starts, 13 came out over 14 kJ/mol lower with outer waters, which is 2.5 powers of ten in a constant, and 13 as much higher. The largest fall was 25 kJ/mol. Of 925 searches of outer waters on ions that had several, 1 ended over 25 kJ/mol above their middle one, or the lower of two. Such a stray is left out, but wouldn't be noticed in a complex with a ligand, which nearly always has only one. In 189 reactions with no outer waters, ωB97M-V/def2-QZVPPD was 2.9 kJ/mol from the main method on average (4.2% of their free energies' mean size). In 189 reactions with no outer waters, ωB97M-V by Psi4 was 0.9 kJ/mol from the main method on average (1.3% of their free energies' mean size).", "runs": "The runs below include those on rival forms, whose warnings needn't apply to the forms that are used."}, "results": [{"model": "with 12 outer waters", "equation": "[MoO₃(OH)]⁻ + C₆H₆O₃ ⇌ [MoO₃(C₆H₅O₃)(H₂O)]⁻", "known_error": "We found too few measured constants of this sort to check it. As a rough guide, this is the check of our binding constants. Against 553 binding constants that were measured, or follow from measured constants, ωB97M-V's values with 12 outer waters were 2.5 powers of ten off on average (50% of their mean size), with a mean error of +1.8.", "scatter": "Independent searches of one solute's outer waters scatter by about 6 kJ/mol, which here is a standard deviation of about 1.3 in the value.", "log₁₀ K of exchange": {"ωB97M-V": 3.3, "PBE0-D3(BJ)": 0.6, "r²SCAN-D4": 2.8, "CCSD(T)": 5.6}, "agreement": "The 4 methods agree in sign, and span 5.0, or 152% of ωB97M-V's value. They share the structures and the model of the water, whose errors aren't in that spread."}, {"model": "with no outer waters", "equation": "[MoO₃(OH)]⁻ + C₆H₆O₃ ⇌ [MoO₃(C₆H₅O₃)(H₂O)]⁻", "known_error": "We found too few measured constants of this sort to check it. As a rough guide, this is the check of our binding constants. Against 553 binding constants that were measured, or follow from measured constants, ωB97M-V's values with no outer waters were 9.3 powers of ten off on average (185% of their mean size), with a mean error of +9.3.", "log₁₀ K of exchange": {"ωB97M-V": -1.6, "PBE0-D3(BJ)": -2.2, "r²SCAN-D4": 0.4, "LC-ωPBE-D3(BJ)": -2.2, "CCSD(T)": 0.7}, "agreement": "The 5 methods differ in sign, and span 2.9, or 181% of ωB97M-V's value. They share the structures and the model of the water, whose errors aren't in that spread.", "in_another_continuum": {"ωB97M-V in C-PCM": -1.9}}], "free_energy's_parts_kJ_per_mol": {"ωB97M-V energy in a vacuum": 26.3, "ωB97M-V SMD solvation": -66.6, "B3LYP-D4 nuclear motion, with spin and symmetry": 49.3, "total with no outer waters": 9.0, "ωB97M-V change to the model with outer waters": -27.9, "total with 12 outer waters": -18.9}, "species": [{"species": "[MoO₃(OH)]⁻", "spin": "singlet", "coordination_number": 4, "shape": "tetrahedral", "bonds_to_the_centre": [{"donor": "O", "B3LYP-D4_lengths_Å": [1.736, 1.738, 1.738], "ωB97M-V_bond_orders": [1.5, 1.48, 1.48]}, {"donor": "OH", "B3LYP-D4_lengths_Å": [1.916], "ωB97M-V_bond_orders": [0.71]}], "ωB97M-V_charges_e": {"Mo": 1.88, "O, on average": -0.81, "OH": -0.45}, "most_positive_proton": {"on": "O", "ωB97M-V_charge_e": 0.415, "B3LYP-D4_bond_length_Å": 0.972}, "ωB97M-V_levels_eV": {"highest filled": -10.364, "lowest empty": 0.836}, "ωB97M-V_dipole_D": 4.85, "ωB97M-V_SMD_solvation_energy_kJ_per_mol": -283.3, "CCSD_T1_diagnostic": 0.0261, "B3LYP-D4_zero_point_energy_kJ_per_mol": 55.8, "symmetry_number": 3, "searched": {"relaxations by the learned potential": 528, "constitutions ranked by DFT": 25, "forms that DFT began to relax": 13}, "its_clusters_with_outer_waters": [{"hydrogen_bonds_given_to_the_outer_waters": 1, "hydrogen_bonds_taken_from_them": 7, "ωB97M-V_charge_on_them_e": -0.24, "B3LYP-D4_bonds_to_the_centre_Å": {"O": [1.742, 1.743, 1.754], "OH": [1.863]}, "ωB97M-V_chemical_potential_less_that_with_no_outer_waters_kJ_per_mol": 3.2}, {"hydrogen_bonds_given_to_the_outer_waters": 1, "hydrogen_bonds_taken_from_them": 6, "ωB97M-V_charge_on_them_e": -0.2, "B3LYP-D4_bonds_to_the_centre_Å": {"O": [1.74, 1.747, 1.747], "OH": [1.873]}, "ωB97M-V_chemical_potential_less_that_with_no_outer_waters_kJ_per_mol": 5.3}, {"hydrogen_bonds_given_to_the_outer_waters": 1, "hydrogen_bonds_taken_from_them": 6, "ωB97M-V_charge_on_them_e": -0.19, "B3LYP-D4_bonds_to_the_centre_Å": {"O": [1.739, 1.747, 1.748], "OH": [1.872]}, "ωB97M-V_chemical_potential_less_that_with_no_outer_waters_kJ_per_mol": 5.3}]}, {"species": "C₆H₆O₃", "spin": "singlet", "the_ligands'_movable_protons_are_on": {"phenolic O": 1}, "most_positive_proton": {"on": "O", "ωB97M-V_charge_e": 0.414, "B3LYP-D4_bond_length_Å": 0.978}, "ωB97M-V_most_negative_donor's_charge_e": -0.65, "ωB97M-V_levels_eV": {"highest filled": -8.84, "lowest empty": 0.68}, "ωB97M-V_dipole_D": 6.13, "ωB97M-V_SMD_solvation_energy_kJ_per_mol": -30.5, "CCSD_T1_diagnostic": 0.0155, "B3LYP-D4_zero_point_energy_kJ_per_mol": 293.5, "symmetry_number": 1, "searched": {"relaxations by the learned potential": 132, "constitutions ranked by DFT": 2, "forms that DFT began to relax": 2}, "its_clusters_with_outer_waters": [{"hydrogen_bonds_given_to_the_outer_waters": 1, "hydrogen_bonds_taken_from_them": 3, "ωB97M-V_charge_on_them_e": -0.08, "ωB97M-V_chemical_potential_less_that_with_no_outer_waters_kJ_per_mol": 12.6}, {"hydrogen_bonds_given_to_the_outer_waters": 1, "hydrogen_bonds_taken_from_them": 4, "ωB97M-V_charge_on_them_e": -0.12, "ωB97M-V_chemical_potential_less_that_with_no_outer_waters_kJ_per_mol": 14.4}, {"hydrogen_bonds_given_to_the_outer_waters": 1, "hydrogen_bonds_taken_from_them": 3, "ωB97M-V_charge_on_them_e": -0.07, "ωB97M-V_chemical_potential_less_that_with_no_outer_waters_kJ_per_mol": 21.1}]}, {"species": "[MoO₃(C₆H₅O₃)(H₂O)]⁻", "spin": "singlet", "coordination_number": 6, "shape": "distorted octahedral", "opposite_each_other": ["H₂O and O", "O and carbonyl O of C₆H₅O₃"], "bonds_to_the_centre": [{"donor": "phenolic O of C₆H₅O₃", "B3LYP-D4_lengths_Å": [2.125], "ωB97M-V_bond_orders": [0.39]}, {"donor": "carbonyl O of C₆H₅O₃", "B3LYP-D4_lengths_Å": [2.266], "ωB97M-V_bond_orders": [0.26]}, {"donor": "O", "B3LYP-D4_lengths_Å": [1.739, 1.745, 1.748], "ωB97M-V_bond_orders": [1.52, 1.49, 1.47]}, {"donor": "H₂O", "B3LYP-D4_lengths_Å": [2.52], "ωB97M-V_bond_orders": [0.13]}], "ωB97M-V_charges_e": {"Mo": 1.79, "C₆H₅O₃": -0.49, "O, on average": -0.8, "H₂O": 0.08}, "most_positive_proton": {"on": "O", "ωB97M-V_charge_e": 0.42, "B3LYP-D4_bond_length_Å": 0.97}, "ωB97M-V_levels_eV": {"highest filled": -8.435, "lowest empty": 0.421}, "ωB97M-V_dipole_D": 22.61, "ωB97M-V_SMD_solvation_energy_kJ_per_mol": -380.4, "CCSD_T1_diagnostic": 0.0224, "B3LYP-D4_zero_point_energy_kJ_per_mol": 355.2, "symmetry_number": 0.5, "searched": {"relaxations by the learned potential": 352, "constitutions ranked by DFT": 44, "forms that DFT began to relax": 18}, "other_forms": [{"form": "[MoO₃(C₆H₅O₃)]⁻", "spin": "singlet", "shape": "trigonal bipyramidal", "donors": {"carbonyl O of C₆H₅O₃": 1, "phenolic O of C₆H₅O₃": 1, "O": 3}, "free_energy_above_it_with_no_outer_waters_kJ_per_mol": {"ωB97M-V": -10.6, "PBE0-D3(BJ)": -13.4, "r²SCAN-D4": -4.5, "LC-ωPBE-D3(BJ)": -14.4}}], "B3LYP-D4_harmonic_wavenumbers_cm⁻¹": "48 64 73 117 137 144 149 169 173 193 217 223 238 333 336 338 342 365 421 482 495 529 540 543 553 612 741 766 820 830 839 866 922 938 962 1033 1069 1105 1219 1281 1306 1371 1405 1415 1420 1501 1545 1577 1607 1648 3032 3103 3166 3228 3250 3758 3835", "B3LYP-D4_atoms_Å": "Mo 0.000 0.000 0.000; C -4.695 -1.282 1.668; C -3.868 -0.087 1.970; O -4.449 0.782 2.837; C -3.855 1.911 3.226; C -2.620 2.275 2.780; C -1.950 1.411 1.871; O -0.797 1.622 1.366; C -2.614 0.194 1.470; O -1.949 -0.570 0.626; H -5.670 -0.980 1.251; H -4.179 -1.925 0.945; H -4.889 -1.860 2.587; H -4.466 2.484 3.924; H -2.163 3.206 3.117; O 1.080 1.251 -0.571; O 0.871 -0.790 1.282; O -0.083 -1.171 -1.290; O -1.578 1.296 -1.476; H -1.634 2.222 -1.191; H -2.482 0.955 -1.385", "forms_compared_with_outer_waters": {"about": "Each is from its own search, and as DFT left it. Their free energies are by ωB97M-V and the learned potential's vibrations, and are unsure by about 10 kJ/mol. ", "forms": [{"form": "[MoO₃(C₆H₅O₃)(H₂O)]⁻", "spin": "singlet", "shape": "octahedral", "donors": {"carbonyl O of C₆H₅O₃": 1, "phenolic O of C₆H₅O₃": 1, "O": 3, "H₂O": 1}, "free_energy_kJ_per_mol": 0}, {"form": "[MoO₃(C₆H₅O₃)]⁻", "spin": "singlet", "shape": "trigonal bipyramidal", "donors": {"carbonyl O of C₆H₅O₃": 1, "phenolic O of C₆H₅O₃": 1, "O": 3}, "free_energy_kJ_per_mol": 1}]}, "its_clusters_with_outer_waters": [{"hydrogen_bonds_given_to_the_outer_waters": 2, "hydrogen_bonds_taken_from_them": 7, "ωB97M-V_charge_on_them_e": -0.31, "B3LYP-D4_bonds_to_the_centre_Å": {"phenolic O of C₆H₅O₃": [2.185], "carbonyl O of C₆H₅O₃": [2.234], "O": [1.737, 1.745, 1.753], "H₂O": [2.358]}, "ωB97M-V_chemical_potential_less_that_with_no_outer_waters_kJ_per_mol": -7.3}], "the_first_cluster's_B3LYP-D4_atoms_Å": "Mo 0.000 0.000 0.000; C -4.789 -1.745 1.073; C -3.892 -0.836 1.829; O -4.399 -0.432 3.018; C -3.747 0.390 3.838; C -2.514 0.888 3.537; C -1.918 0.497 2.310; O -0.766 0.883 1.903; C -2.642 -0.394 1.446; O -2.039 -0.719 0.310; H -5.804 -1.320 1.024; H -4.410 -1.901 0.057; H -4.856 -2.723 1.578; H -4.308 0.606 4.748; H -2.004 1.560 4.226; O 1.233 1.233 0.057; O 0.684 -1.328 0.887; O -0.045 -0.569 -1.657; O -1.319 1.774 -0.819; H -1.431 2.575 -0.249; H -2.210 1.506 -1.122; O -1.452 4.070 0.648; H -0.919 3.900 1.468; H -2.314 4.396 0.947; O -0.004 -3.296 -2.203; H -0.546 -3.311 -3.025; H 0.083 -2.336 -2.005; O -1.673 -3.039 -4.444; H -1.810 -2.078 -4.239; H -2.528 -3.458 -4.264; O -3.544 0.326 -1.723; H -3.130 -0.230 -1.022; H -4.484 0.381 -1.496; O 1.762 3.158 -1.824; H 1.161 3.916 -1.636; H 1.566 2.494 -1.121; O 0.977 1.940 -4.151; H 1.486 2.367 -4.854; H 1.263 2.399 -3.322; O -0.362 -2.423 3.259; H -1.035 -3.051 2.912; H 0.022 -2.018 2.454; O -1.786 -0.396 -3.769; H -2.578 -0.158 -3.244; H -1.081 -0.419 -3.080; O -2.133 -3.382 -0.407; H -1.351 -3.488 -0.998; H -2.135 -2.421 -0.194; O 0.020 5.275 -1.330; H -0.533 4.935 -0.586; H 0.469 6.055 -0.972; O 0.140 3.317 2.707; H -0.111 2.377 2.541; H -0.165 3.506 3.607; O -2.212 -4.227 2.176; H -3.122 -4.019 2.438; H -2.167 -3.982 1.215"}], "run_times": ["a search by a learned potential (OrbMol-v2, with a cheap continuum), with single points by B3LYP-D4 in C-PCM water in PySCF, 3 runs (3 to 15 atoms): 18 to 154 s each on 8 vCPUs (AMD EPYC).", "relaxation of the likeliest forms by B3LYP-D4 in C-PCM water, in PySCF, 6 runs (3 to 15 atoms): 17 to 198 s each on 4 vCPUs (AMD EPYC, Intel Xeon).", "a search by a learned potential (OrbMol-v2, with a cheap continuum), with single points and forces by B3LYP-D4 in C-PCM water in PySCF, 2 runs (15 to 27 atoms): 166 to 929 s each on 8 vCPUs (AMD EPYC).", "a search by a learned potential (OrbMol-v2, with a cheap continuum and a closed-shell stand-in for the centre), with single points by B3LYP-D4 in C-PCM water in PySCF (15 atoms): 79 s on 8 vCPUs (AMD EPYC).", "a search by a learned potential (OrbMol-v2, with a cheap continuum and a closed-shell stand-in for the centre), with single points and forces by B3LYP-D4 in C-PCM water in PySCF, 2 runs (15 to 27 atoms): 181 to 1,126 s each on 8 vCPUs (AMD EPYC).", "vibrations by B3LYP-D4 in C-PCM water, in PySCF, 2 runs (3 to 6 atoms): 5 to 72 s each on 4 vCPUs (AMD EPYC).", "def2-TZVPD single points in PySCF, in four functionals in SMD water, and in ωB97M-V also in C-PCM and a vacuum, 6 runs (3 to 21 atoms): 11 to 1,750 s each on 4 vCPUs (AMD EPYC, Intel Xeon).", "a search for forms with more bound waters by a learned potential (OrbMol-v2, with a cheap continuum), with single points by B3LYP-D4 in C-PCM water in PySCF, 2 runs (12 to 24 atoms): 43 to 75 s each on 8 vCPUs (AMD EPYC, Intel Xeon).", "a search of outer waters by a learned potential (OrbMol-v2, with a cheap continuum), 8 runs (42 to 57 atoms): 520 to 1,323 s each on 32 vCPUs (AMD EPYC, Intel Xeon).", "relaxation with outer waters by B3LYP-D4 in C-PCM water, in PySCF, 13 runs (42 to 57 atoms): 428 to 2,409 s each on 16 vCPUs (AMD EPYC, Intel Xeon).", "a search of outer waters by a learned potential (OrbMol-v2, with a cheap continuum), with a closed-shell stand-in for the centre, 5 runs (42 to 57 atoms): 408 to 1,875 s each on 32 vCPUs (AMD EPYC, Intel Xeon).", "vibrations with outer waters by B3LYP-D4 in C-PCM water, in PySCF, 12 runs (42 to 57 atoms): 1,224 to 3,753 s each on 32 vCPUs (AMD EPYC, Intel Xeon).", "def2-TZVPD single points in PySCF, in three functionals in SMD water, 6 runs (42 to 51 atoms): 581 to 1,669 s each on 16 vCPUs (AMD EPYC, Intel Xeon).", "vibrations by B3LYP-D4 in C-PCM water, in PySCF, 3 runs (15 to 21 atoms): 159 to 709 s each on 16 vCPUs (AMD EPYC, Intel Xeon).", "relaxation of the likeliest forms by B3LYP-D4 in C-PCM water, in PySCF, 2 runs (21 atoms): 1,075 to 1,293 s each on 8 vCPUs (AMD EPYC, Intel Xeon).", "def2-TZVPD single points in PySCF, in three functionals in SMD water, 2 runs (54 to 57 atoms): 1,419 to 1,822 s each on 32 vCPUs (AMD EPYC)."]}